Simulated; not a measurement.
{"formula": "Cs2Cd(SeO3)2", "space_group": "R-3m", "property": "orbital make-up of the electronic states", "method": {"name": "r²SCAN, with Löwdin's projections of the states", "program": "our DFT code", "known_error": "In our tests on 61 crystals, our DFT code and VASP agreed within 0.05 eV on a centre and 1 point on a share nine times in ten, but another choice of orbitals often changes a share by 10 to 60% of itself, and typically moves a centre by 0.1 eV, or by 0.3 for an early metal's d and 0.7 for a metal's p."}, "notes": ["Our DFT code projects the states on free atoms' orbitals, made orthogonal by Löwdin's method, and our own script averages over energy, so counts and shares are approximate.", "A shell's centre is the mean energy of the middle 80% of its filled states, over all its element's atoms, and its marks are the means around their 10% and 90% points. Its count includes its share of the bonds, so a formally empty shell has one too.", "What a shell has below the lowest energy that is counted, as in the 2s bands of N, O and F, is left out, so its count can be short.", "In our tests against measurement (in arXiv:1505.05245 and arXiv:2007.11150), r²SCAN put the d states of Zn and Cd 1.6 to 3.2 eV too high.", "Energies are from the valence-band top, and states are counted down to −12 eV, or −17 for Cs 5p and Cd 4d. A shell may have gaps between its marks, so its centre is a mean and needn't be a level. Weight in a distant band can pull a mark far out, and the centre too.", "The shares of the highest filled and the lowest empty state are means over any states that are degenerate with them. Those within 0.3 eV can differ, since a flatter band nearby can outweigh that state.", "The empty d shell of Cs isn't projected on, so the other atoms' shares take in part of that weight.", "These states are calculated without spin–orbit coupling, which would split Cs 5p and Se 4p.", "The remaining notes are on the crystal's structure and ground state.", "The gap in r²SCAN is typically 20 to 30% too narrow, by our tests."], "caution": "Some of these results are doubtful; see the notes after them.", "structure": {"cell": {"a": 5.837, "c": 20.978}, "sites": [["Cs", "6c", 0, 0, 0.1993], ["Cd", "3a", 0, 0, 0], ["Se", "6c", 0, 0, 0.3694], ["O", "18h", 0.1527, 0.8473, 0.5962]], "relaxed_in": "r²SCAN", "starting_structure": "a measured one from the Crystallography Open Database"}, "values": {"filled_shells": {"Cs 5p": {"electrons_per_atom": 6.0, "centre_eV": -6.46, "lower_mark_eV": -7.1, "upper_mark_eV": -5.5}, "Cd 4d": {"electrons_per_atom": 10.0, "centre_eV": -6.1, "lower_mark_eV": -6.5, "upper_mark_eV": -4.6}, "Se 4p": {"electrons_per_atom": 2.2, "centre_eV": -4.32, "lower_mark_eV": -6.6, "upper_mark_eV": -0.8}, "O 2p": {"electrons_per_atom": 5.0, "centre_eV": -2.06, "lower_mark_eV": -5.6, "upper_mark_eV": -0.3}}, "shares_within_0.3_eV_of_the_valence_band_top_percent": {"O 2p": 72, "Se 4p": 11, "Cd 4d": 1, "the rest": 15}, "shares_within_0.3_eV_of_the_conduction_band_bottom_percent": {"Se 4p": 19, "O 2p": 6, "the rest": 75}, "shares_of_the_highest_filled_state_percent": {"O 2p": 72, "Se 4p": 12, "Cd 4d": 1, "the rest": 15}, "shares_of_the_lowest_empty_state_percent": {"Se 4p": 19, "O 2p": 1, "the rest": 80}}, "ground_state": {"method": "r²SCAN", "program": "our DFT code", "energy_above_hull_meV_per_atom": 0, "magnetic_order": "none"}, "notes_on_the_results": {"notes": ["The highest energy at which Cs 5p holds most of the states is −5.69 eV, and the next band begins 0.15 eV above that.", "The rest of the states lies in shells that aren't named, such as most elements' outer s, or in no orbital, as between the atoms. At the conduction-band bottom it is so large that the named shells are a poor description. Most metals' empty p shells aren't projected on, so their neighbours' counts and shares take in part of that weight."]}, "run_times": {"this_property": ["Our DFT code, r²SCAN single point with density of states (11 atoms, 5×5×5 k-mesh, 11×11×11 k-mesh for the density of states): 14 s on 16 vCPUs (AMD EPYC)."]}}